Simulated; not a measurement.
{"formula": "BaSb2F12", "space_group": "P-1", "property": "point defect", "of": {"defect": "La on Ba's site"}, "method": {"name": "r²SCAN+rVV10 supercell at one k-point, searched from several starting structures in PBEsol, relaxed in VASP, given its energies by single points in our DFT code, corrected for its size, and set against HSE06's band edges", "program": "VASP 6.6.1 for the supercells' structures, with our DFT code for their energies, our DFT code for the band edges and the permittivity, and pydefect 0.10.1 for the correction", "known_error": "Twenty donors' levels were 0.15 eV from measured ones on average, but the seven deeper than 0.1 eV were 0.4 off and the worst 1.4; formation energies were 0.5 eV off for Schottky and Frenkel pairs, nearly all in halides, and a like calculation of neutral oxygen vacancies was 0.8 eV off. All those tests but the oxygen vacancies' had VASP's energies for the supercells, and not our DFT code's. The cells weren't relaxed again in our DFT code, which would usually change the energies only slightly."}, "notes": ["Charges from +1 to −1 were calculated, in a supercell of 60 atoms whose images lie 9.8 Å apart. There, at one mean-value k-point, away from Γ, VASP relaxed twelve defect structures with PBEsol, and then, with r²SCAN+rVV10, the best at each charge that the defect held. A relaxation stops, often at its first step in the second functional, once it is predicted to gain under 4 meV more in the first or 8 meV in the second, and that gain is counted. One that runs out of steps may have up to 50 meV left. The size correction (after Kumagai and Oba) uses a static permittivity of 5.1 to 6.2 by axis.", "Where La has a partly filled d or f shell, its levels are less sure, since r²SCAN misplaces such a shell.", "The remaining notes are on the crystal's structure and ground state.", "The gap of a halide in r²SCAN+rVV10 is typically 25 to 35% too narrow, by our tests."], "caution": "Some of these results are doubtful; see the notes after them.", "values": {"host_band_gap_eV": 7.38, "stable_charges": null, "transition_levels": [{"charges": "+1/0", "above_valence_band_eV": null, "below_conduction_band_eV": null}, {"charges": "0/-1", "above_valence_band_eV": null, "below_conduction_band_eV": null}], "formation_energy_with_fermi_level_at_valence_band_top_eV": {"+1": -4.16, "0": null, "-1": 7.06}, "formation_energy_with_fermi_level_in_mid_gap_eV": -0.47, "growth_for_these_energies": {"favours_the_defect": "most", "chemical_potentials_from_elements_at_0_K_eV": {"La": -11.7, "Ba": -10.31}, "in_equilibrium_with": ["solid SbF₄ from the Materials Project", "solid LaSbF₈ (structure by analogy)"]}, "unpaired_electrons": {"+1": 0, "0": 1, "-1": 0}}, "structure": {"cell": {"a": 4.916, "b": 4.924, "c": 8.864, "alpha": 101.96, "beta": 91.98, "gamma": 96.94}, "sites": [["Ba", "1a", 0, 0, 0], ["Sb", "2i", 0.4023, 0.3105, 0.7181], ["F", "2i", 0.1253, 0.4637, 0.8501], ["F", "2i", 0.1724, 0.9657, 0.7027], ["F", "2i", 0.2405, 0.4017, 0.547], ["F", "2i", 0.3116, 0.8524, 0.3812], ["F", "2i", 0.3781, 0.336, 0.2176], ["F", "2i", 0.4593, 0.7797, 0.092]], "relaxed_in": "r²SCAN+rVV10", "starting_structure": "a calculated one from the Materials Project"}, "ground_state": {"method": "r²SCAN+rVV10", "program": "our DFT code", "energy_above_hull_meV_per_atom": 0, "magnetic_order": "none"}, "notes_on_the_results": {"notes": ["Aligned by the mean electrostatic potential, HSE06's valence-band top lies 1.13 eV below r²SCAN+rVV10's, and its conduction-band bottom 0.51 eV above r²SCAN+rVV10's, whose gap is 5.75 eV with the supercell's settings. These values leave out spin–orbit coupling, which hardly changes the ground state's gap. Unless it is said below, a deep level stays put while those edges move, so its depth changes by that edge's shift.", "The formation energies and levels are from single points in our DFT code with r²SCAN+rVV10, at the same k-point, on the structures that VASP relaxed: the perfect cell's and the defect's at charges of +1, 0 and −1, and also as the trapped electron distorts it. The elements' energies are our DFT code's too, as the chemical potentials are. The structures, the spins, the orbitals that decide which states count and the relaxation that follows a capture are VASP's. So are r²SCAN's own gap and band edges above.", "The charges' crossing (+1/−1) lies 5.61 eV above the valence-band top.", "At a charge of +1, it has 12 F at 2.55 to 2.80 Å, where Ba had 12 F at 2.76 to 2.95 Å. At a charge of −1, it has 10 F at 2.15 to 3.09 Å, where Ba had 12 F at 2.76 to 2.95 Å (of which 2 F are now 3.16 to 3.34 Å away), and lies 0.4 Å off the site, and one F atom has moved 1.1 Å away from the defect's site. At a charge of 0 the defect has the localised electron. 36% of its orbital is on one Sb, with 61% in all on six F nearby. The Sb's 6 bonds to F, of 1.85 to 1.96 Å, lengthen by between 0.05 and 0.28 Å. The Sb moves 0.18 Å relative to those neighbours.", "The following capture's numbers are only for information, and aren't settled, since the energy of one of its two charges isn't. At a charge of 0 the defect can capture a hole from the valence-band top, which frees 4.73 eV. The atoms then move, by 4.7 amu^½ Å in mass-weighted distance, and give 2.27 eV to phonons, so the emission peaks at 2.45 eV. Of that relaxation, 0.54 eV is the correction for the cell's size, mostly for the ions' polarisation beyond it. The motion and its forces are only those within the cell. By the forces that set off that motion, the phonons' mean energy is 48 meV, and so the Huang–Rhys factor is 47. That makes the band 0.78 eV wide at half its height in the cold, and 0.91 eV at 300 K. The two states' parabolas cross 0.66 eV up, which is the classical barrier to capture without light. Any error in HSE06's gap passes into these energies.", "At a charge of 0 the electron is loosely trapped. In our tests such ones came out up to 1.1 eV deeper than in HSE06, so that charge's energy and levels aren't settled.", "These numbers aren't settled, and are only for information. The charges that came out stable are +1, 0 and −1. With the Fermi level at the valence-band top, the formation energy came out at 0.56 eV at a charge of 0. A localised carrier's energy is from an orbital of the distorted cell without it, and moves with its band edge from r²SCAN to HSE06. Counted from the valence-band top, the runs put the level (+1/0) at 4.73 eV and the level (0/−1) at 6.50 eV.", "F₂ is taken as no richer than at 1000 K and 1 bar, and all else is at 0 K. With the Fermi level less than 4.16 eV above the valence-band top, or less than 0.33 eV below the conduction-band bottom, its energy is below zero, so it would form until it had pushed the Fermi level back.", "Only the nearest neighbours are listed, so longer bonds may be left out. HSE06 often makes so wide a gap too narrow, by a few tenths of an eV or, in the widest, by over 2 eV, so levels may lie further from one edge or both than is given, and one just inside the true gap may be missed. The edges' error also passes into the formation energies of charged states, and of those with a shallow or localised carrier.", "The remaining notes are on the crystal's structure and ground state.", "The crystal's relaxation began in space group P1 with 15 atoms in the primitive cell, and ended within 0.03 Å of the higher symmetry of space group P-1."]}, "run_times": {"this_property": ["Our DFT code, r²SCAN single point (15 atoms, 48 k-points): 14 s on 4 vCPUs (AMD EPYC).", "Our DFT code, r²SCAN single point (15 atoms, 192 k-points): 14 s on 16 vCPUs (AMD EPYC).", "Our DFT code, r²SCAN single point with band energies, 2 runs (15 atoms): 9 s (96 k-points, bands at 4 k-points) and 17 s (48 k-points, bands at 184 k-points) on 16 vCPUs (AMD EPYC).", "Our DFT code, r²SCAN single point with band energies (15 atoms, 48 k-points, bands at 37 k-points): 22 s on 4 vCPUs (AMD EPYC).", "Our DFT code, HSE06 single point with band energies (15 atoms, 24 k-points, bands at 3 k-points): 69 s on 16 vCPUs (AMD EPYC).", "Our DFT code, r²SCAN DFPT Γ-point phonons, permittivity and Born charges with their ground state (15 atoms, 48 k-points, further k-points of its own for the field's response): 32 s on 16 vCPUs (AMD EPYC).", "pydefect, finite-size charge corrections, 17 runs: 2 to 3 s each on 4 vCPUs (AMD EPYC), summing to 45 s.", "Our DFT code, r²SCAN+rVV10 single point, 5 runs (60 atoms, 1 k-point): from 41 s to 1.7 min (spin-polarised) on 4 vCPUs (Intel Xeon), summing to 5.1 min.", "Our DFT code, r²SCAN+rVV10 single point with band energies, 2 runs (15 atoms, 96 k-points): 45 s (bands at 4 k-points) and 71 s (bands at 14 k-points) on 4 vCPUs (Intel Xeon).", "Its runs, timed or not, include those on the perfect crystal, and any on an element, but not those behind its hull of competing phases."]}}